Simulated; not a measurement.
{"formula": "CoTeO4", "space_group": "P2/m", "property": "electric field gradients and quadrupole couplings", "method": {"name": "r²SCAN+U+rVV10 (U = 2.3 eV on Co)", "program": "dft", "known_error": "In our tests on 74 crystals, none a known magnet or with a U, 83 quadrupole couplings lay typically 10% from the measured ones, but small ones can be far off, and in four salts with nearly degenerate d orbitals Fe's Mössbauer splittings were mostly 1.6 to 3 times too large."}, "notes": ["The gradients are for atoms at rest. Vzz is the tensor's principal value of largest size. A coupling is the size of eQVzz/h, for the isotope's tabulated quadrupole moment Q (Stone, IAEA, INDC(NDS)-0833, 2021). A site's number counts its element's sites in the structure's order.", "Spin–orbit coupling is left out, which can move the gradients at and beside Te. In our tests it moved some heavy elements' by next to nothing, and Bi's in Bi₂Se₃ by over half.", "The gradients are those of the magnetic state, whose order, uneven filling of the orbitals or slight distortion can give a site a gradient or an asymmetry that the structure's symmetry forbids. Where it makes a site's atoms differ, the largest is given. An NQR line leaves out the hyperfine field of that order, which would split it.", "The remaining notes are on the crystal's structure and ground state.", "In our tests on oxides, the gap in r²SCAN with a U missed measured ones by 0.5 eV on average, and was about as often too wide as too narrow.", "r²SCAN+U+rVV10 can choose the wrong magnetic order, or give one to a crystal that really has none."], "caution": "Some of these results are doubtful; see the notes after them.", "values": {"sites": {"Co": {"Vzz_1e21_V_per_m2": 7.72, "asymmetry": 0.9, "Vzz_axis": "at 62° to its shortest bond (to O)", "isotope": "59Co", "quadrupole_coupling_size_MHz": 78.4, "highest_NQR_line_MHz": 15.3}, "Te": {"Vzz_1e21_V_per_m2": -23.1, "asymmetry": 0.57}, "O1": {"Vzz_1e21_V_per_m2": 11.0, "asymmetry": 0.99, "isotope": "17O", "quadrupole_coupling_size_MHz": 6.8, "highest_NQR_line_MHz": 1.8}, "O2": {"Vzz_1e21_V_per_m2": 13.0, "asymmetry": 0.14, "isotope": "17O", "quadrupole_coupling_size_MHz": 8.08, "highest_NQR_line_MHz": 2.41}}}, "structure": {"cell": {"a": 4.703, "b": 3.059, "c": 5.464, "beta": 113.61}, "sites": [["Co", "1a", 0, 0, 0], ["Te", "1f", 0, 0.5, 0.5], ["O", "2m", 0.2501, 0, 0.7181], ["O", "2n", 0.197, 0.5, 0.2611]], "relaxed_in": "r²SCAN+U+rVV10 (U = 2.3 eV on Co)", "starting_structure": "a calculated one from the Alexandria database"}, "ground_state": {"method": "r²SCAN+U+rVV10", "program": "dft", "energy_above_hull_meV_per_atom": 154, "magnetic_order": "antiferromagnetic"}, "notes_on_the_results": {"notes": ["By Löwdin's projections, Co's d orbitals hold 7.23 electrons, and dxy + dx²−y² − (dxz + dyz)/2 − dz² is +0.14, with z along the axis of Vzz. These counts move charge from anions to cations, so they compare only between sites with like neighbours, and to about 0.03 electron. A positive imbalance makes Vzz more positive, but uneven p orbitals, which aren't counted, often outweigh it.", "Where the asymmetry is near 1, Vzz's sign and axis say little.", "The remaining notes are on the crystal's structure and ground state.", "The crystal lies 154 meV per atom above another structure of this formula, one from the Materials Project in space group P2_1/c.", "The electrons with a U may settle in several states, and this is the lowest that a search found in this cell."]}, "run_times": {"this_property": ["r²SCAN+U+rVV10 single point with electric field gradients (12 atoms, 288 k-points, spin-polarised): 16 s on 16 vCPUs (AMD EPYC).", "r²SCAN+U+rVV10 single point (12 atoms, 288 k-points, spin-polarised): 19 s on 16 vCPUs (AMD EPYC).", "Together these used 9.3 vCPU-minutes."]}}